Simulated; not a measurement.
{"property": "core-level binding energies and their shifts (XPS)", "molecule": "GeH4", "molecule_name": "germane", "structure_from": "One conformer of a single free molecule, which r²SCAN+rVV10 in our DFT code relaxed from the learned potential OrbMol's. Some such vapours are largely dimers, and some of these compounds may never have been made.", "series": ["Core levels of the hydrides of Ge, As, Se and Br, as free molecules, changing the element", "Core levels of compounds of Ge, as free molecules, changing the ligands", "Core levels of the compounds MH4, as free molecules, changing the central atom M"], "definition": "A binding energy is the energy that takes one electron out of that atom's core shell, with the other electrons relaxed and the nuclei held, as in the main line of an X-ray photoelectron spectrum (XPS). It counts from the vacuum level. A shift is this line less the other, so that a positive one is a higher binding energy. Its initial-state part is the change in the depth of the shell's Kohn–Sham level without a hole, and its final-state part is the rest, which is negative where the hole is better screened. Satellites, multiplets and vibrations are left out.", "method": "Plane-wave PAW DFT in VASP 6.6.1, in r²SCAN, HSE06, RPBE and PBEsol, all on that one structure, with a cutoff of 450 eV, real-space projectors, Gaussian smearing of 0.05 eV and a cube 13 Å wide, with the Coulomb kernel cut off. The PAW files are Ge_d and H. Each energy is the difference of two self-consistent total energies, with and without the hole (ΔSCF). The hole is spherical and has no spin, and the rest of the core is frozen. The runs have no spin. The electron leaves the molecule. With a hole the bands' fillings are held, with few or no empty bands, so VASP's warnings of too few bands and of their order are expected. The energy is minimised until a step gains under 3 meV, or for at most 40 steps (twice, if those still gain over 30), in PBEsol from the ground state's orbitals, and then in each other functional from the last one's. That aims at the state which grows out of the ground state, though where the hole pulls an empty level down, electrons can drift into it. Ge's 3d shell is in the valence, so a hole in its 3p shell stands in for one in 3d. Charges are Bader's, from critic2, and count the hole's own. They're only a rough guide to a shift, since a hole makes its atom's basin swell, and the border between two atoms of one element moves easily.", "scale": "The calculation gives only differences, so each functional is made to match one measured line of each element, which no shift depends on: Ge 3d5/2 at 36.85 eV in GeH4 gas (our estimate from the unresolved doublet's 36.9 eV in Perry and Jolly, 1973, on a later calibration).", "known_errors": "Our lab check was on free molecules. r²SCAN missed 90 measured shifts between two gases or two atoms of one by 0.14 eV on average, or 7% of their mean size (HSE06 by 0.16 eV, RPBE by 0.21 eV and PBEsol by 0.17 eV), and by 0.8 at most, and had the right sign in 86 of the 86 of 0.2 eV or more. That met our own marks. On the molecules by which we chose the PAW files, r²SCAN's shifts differed on average from those of all-electron PySCF, whose whole core relaxes, by 0.04 eV for Ge (1%; 5 molecules; 0.10 eV in the final-state part alone). A line also depends on its structure: bonds 0.02 Å shorter moved one molecule's Hf 4f by 0.22 eV.", "second_code": "PySCF's runs here only serve as the reference for other gases' shifts.", "lines": [{"line": "Ge 3d5/2", "atom": "Ge1", "which_is": "Ge bonded to 4 H", "atoms_like_it_with_itself": 1, "bond_lengths_ang": {"H": [1.52, 1.52, 1.52, 1.52]}, "binding_energy_eV": {"r²SCAN": 36.85, "HSE06": 36.85, "RPBE": 36.85, "PBEsol": 36.85}, "in_r²SCAN": {"bader_charge_without_and_with_the_hole_e": [1.25, 1.31]}}], "structure": {"about": "In Å. The atoms with lines are numbered.", "atoms": ["Ge1 0.00 0.00 0.00", "H 1.48 0.30 -0.18", "H -0.57 -0.53 -1.30", "H -0.73 1.27 0.39", "H -0.18 -1.04 1.09"]}, "run_times": ["a molecule's ground state and core hole in PySCF, in r²SCAN (5 atoms): 26 s on 16 vCPUs (AMD EPYC)."]}